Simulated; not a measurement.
{"formula": "NaCa5O6", "space_group": "C2/m", "property": "electric field gradients and quadrupole couplings", "method": {"name": "r²SCAN", "program": "dft", "known_error": "In our tests on 74 crystals, none a known magnet or with a U, 83 quadrupole couplings lay typically 10% from the measured ones, but small ones can be far off, and in four salts with nearly degenerate d orbitals Fe's Mössbauer splittings were mostly 1.6 to 3 times too large."}, "notes": ["The gradients are for atoms at rest. Vzz is the tensor's principal value of largest size. A coupling is the size of eQVzz/h, for the isotope's tabulated quadrupole moment Q (Stone, IAEA, INDC(NDS)-0833, 2021). A site's number counts its element's sites in the structure's order.", "The gradients are those of the magnetic state, whose order, uneven filling of the orbitals or slight distortion can give a site a gradient or an asymmetry that the structure's symmetry forbids. Where it makes a site's atoms differ, the largest is given. An NQR line leaves out the hyperfine field of that order, which would split it.", "The remaining notes are on the crystal's structure and ground state.", "r²SCAN can give a metal moments that are too large, or that the real one lacks, and can choose the wrong order."], "caution": "Some of these results are doubtful; see the notes after them.", "values": {"sites": {"Na": {"Vzz_1e21_V_per_m2": 0.08, "asymmetry": 0.38, "Vzz_axis": "at 53° to its shortest bond (to O)", "isotope": "23Na", "quadrupole_coupling_size_MHz": 0.211, "highest_NQR_line_MHz": 0.108}, "Ca1": {"Vzz_1e21_V_per_m2": -1.7, "asymmetry": 0.79, "isotope": "43Ca", "quadrupole_coupling_size_MHz": 1.68, "highest_NQR_line_MHz": 0.336}, "Ca2": {"Vzz_1e21_V_per_m2": -0.54, "asymmetry": 0.03, "isotope": "43Ca", "quadrupole_coupling_size_MHz": 0.531, "highest_NQR_line_MHz": 0.114}, "Ca3": {"Vzz_1e21_V_per_m2": 1.02, "asymmetry": 0.25, "isotope": "43Ca", "quadrupole_coupling_size_MHz": 1.01, "highest_NQR_line_MHz": 0.214}, "O1": {"Vzz_1e21_V_per_m2": 0.26, "asymmetry": 0.38, "isotope": "17O", "quadrupole_coupling_size_MHz": 0.163, "highest_NQR_line_MHz": 0.048}, "O2": {"Vzz_1e21_V_per_m2": 0.37, "asymmetry": 0.88, "isotope": "17O", "quadrupole_coupling_size_MHz": 0.231, "highest_NQR_line_MHz": 0.062}}}, "structure": {"cell": {"a": 5.873, "b": 10.175, "c": 5.863, "beta": 109.49}, "sites": [["Na", "2a", 0, 0, 0], ["Ca", "2d", 0, 0.5, 0.5], ["Ca", "4g", 0, 0.3331, 0], ["Ca", "4h", 0, 0.163, 0.5], ["O", "4i", 0.2594, 0, 0.7434], ["O", "8j", 0.2416, 0.3272, 0.7433]], "relaxed_in": "r²SCAN", "starting_structure": "a calculated one from the Alexandria database"}, "ground_state": {"method": "r²SCAN", "program": "dft", "energy_above_hull_meV_per_atom": 70, "magnetic_order": "ferromagnetic", "kind_of_order_is_decided_in_this_method": false}, "notes_on_the_results": {"notes": ["At Ca1, Ca2, Ca3, O1 and O2, a coarser mesh of k-points may change the gradient by up to a quarter, or by 0.04 × 10²¹ V/m² where it is small.", "Where the asymmetry is near 1, Vzz's sign and axis say little.", "The remaining notes are on the crystal's structure and ground state.", "The magnetic order is undecided, since the lowest states are too close to rank with confidence.", "The ground state's Fermi level lies about 0.3 eV below a gap of about 4.7 eV, with 1 hole between them for every 12 atoms. The crystal's carriers and moments are those of holes in its anions' p bands. A functional without exact exchange spreads such holes too far, and so can a hybrid on the same symmetric structure. A real crystal would probably trap them, on single anions or in bonds between two, and not be a magnetic metal."]}, "run_times": {"this_property": ["r²SCAN single point with electric field gradients, 2 runs (12 atoms, spin-polarised): 52 s (576 k-points) and 66 s (11×11×11 k-mesh) on 16 vCPUs (Intel Xeon)."]}}